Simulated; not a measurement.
{"formula": "SiO2", "space_group": "P6_322", "property": "Seebeck coefficient against doping and temperature", "of": {"carriers": "electrons"}, "method": {"name": "Boltzmann equation at a constant relaxation time, on r²SCAN's bands with spin–orbit coupling", "program": "The DFT code and BoltzTraP2 26.3.1", "known_error": "In our only tests with gaps over 1 eV in r²SCAN, on three oxides and TiCoSb, whose gaps reach 2.2 eV, it fell short of all 14 measured coefficients, typically by a third. Our checks add no k-points between the lines that a note describes, so a value can occasionally be off by several times what they show, above all where many bands cross near an edge, as in a supercell."}, "notes": ["Each mass is that of one parabolic band with as many electrons and the same conductivity or Seebeck coefficient.", "The values without an axis are for grains of all orientations side by side.", "While one sign of carrier conducts, the coefficient depends on how the relaxation time changes with energy, and not on its length. The second set of values has scattering in proportion to the density of states, which in doped crystals missed measurements by more, nearly always falling short, and sometimes had the wrong sign.", "The highest power factor is sought among the dopings of 10¹⁷ to 10²¹ per cm³ that give the coefficient the carriers' own sign, and leave the Fermi level within 0.5 eV of the gap.", "Doping only moves the Fermi level in the static crystal's bands, which is crude at 10²¹ per cm³. Phonon drag and polarons are left out, and whether the crystal can be so doped or so heated isn't calculated.", "The remaining notes are on the crystal's structure and ground state.", "The gap in r²SCAN is typically 20 to 30% too narrow, by our tests."], "caution": "Some of these results are doubtful; see the notes after them.", "values": {"net_doping_per_cm3": [1e+18, 1e+19, 1e+20, 1e+21], "seebeck_coefficient_microvolt_per_K": {"300 K": [-422, -229, -77, null], "600 K": [-512, -315, -137, null], "900 K": [-565, -368, -181, null]}, "seebeck_coefficient_with_scattering_by_density_of_states_microvolt_per_K": {"300 K": [-378, -189, -53, null], "600 K": [-466, -271, -101, null], "900 K": [-518, -321, -140, null]}, "seebeck_coefficient_by_axis_microvolt_per_K": {"a": {"300 K": [-422, -229, -77, null], "600 K": [-512, -315, -137, null], "900 K": [-564, -367, -181, null]}, "c": {"300 K": [-422, -229, -77, null], "600 K": [-512, -315, -137, null], "900 K": [-565, -368, -181, null]}}, "conductivity_over_relaxation_time_1e18_per_ohm_m_s": {"300 K": [0.049, 0.49, 4.8, null], "600 K": [0.048, 0.48, 4.7, null], "900 K": [0.047, 0.47, 4.6, null]}, "conductivity_over_relaxation_time_by_axis_1e18_per_ohm_m_s": {"a": {"300 K": [0.049, 0.48, 4.7, null], "600 K": [0.048, 0.48, 4.7, null], "900 K": [0.047, 0.47, 4.6, null]}, "c": {"300 K": [0.049, 0.49, 4.8, null], "600 K": [0.048, 0.48, 4.7, null], "900 K": [0.048, 0.47, 4.7, null]}}, "fermi_level_above_the_conduction_band_bottom_eV": {"300 K": [-0.06, 0.01, 0.13, null], "600 K": [-0.18, -0.05, 0.12, null], "900 K": [-0.31, -0.13, 0.09, null]}, "conductivity_mass_in_electron_masses": {"300 K": [0.58, 0.58, 0.59, null], "600 K": [0.59, 0.59, 0.6, null], "900 K": [0.6, 0.6, 0.61, null]}, "seebeck_mass_in_electron_masses": {"300 K": [0.57, 0.57, 0.58, null], "600 K": [0.58, 0.58, 0.58, null], "900 K": [0.58, 0.58, 0.58, null]}, "highest_power_factor_over_relaxation_time_1e10_W_per_m_K2_s": {"300 K": 3.2, "600 K": 8.9, "900 K": 16}, "doping_at_that_power_factor_per_cm3": {"300 K": 4e+19, "600 K": 1e+20, "900 K": 2e+20}, "seebeck_coefficient_at_that_power_factor_microvolt_per_K": {"300 K": -133, "600 K": -132, "900 K": -133}, "gap_of_these_bands_eV": 6.17}, "structure": {"cell": {"a": 5.035, "c": 8.565}, "sites": [["Si", "4f", "1/3", "2/3", 0.063], ["O", "2c", "1/3", "2/3", 0.25], ["O", "6g", 0.4129, 0, 0]], "relaxed_in": "r²SCAN", "starting_structure": "a calculated one from the Materials Project"}, "ground_state": {"method": "r²SCAN", "program": "dft", "energy_above_hull_meV_per_atom": 13, "magnetic_order": "none"}, "notes_on_the_results": {"notes": ["The bands have a gap of 6.17 eV, against a gap of 6.17 eV without spin–orbit coupling.", "Within 0.3 eV of their bottom, the conduction bands have minima at Γ (one valley).", "The sums count the calculated bands' states within 1.2 eV of the band edges, with BoltzTraP2's limit on the Fermi function's argument (fd._FD_XMAX) set to 60. For the second set, our script finds the mean squared velocity at each energy in bins of 0.005 meV, on up to eight randomly shifted k-meshes.", "BoltzTraP2 interpolated the bands from 220 k-points that symmetry leaves distinct, and misses further points near the edges by about 2 meV. The crystal's lattice planes lie up to 8.6 Å apart, so each k-point near a band edge was put on a line of 20 across the zone, at right angles to those planes. As a check, the sums were repeated with lines of half as many, and with a Fourier series that is smoother from one line to the next, each time with other random shifts. That changes the given tables of Seebeck coefficients and conductivities by 1% or less, with a coefficient's size taken as at least 86 μV/K and at most 500.", "A null Seebeck coefficient at one doping is where the Fermi level would lie over 0.5 eV beyond the gap, which wasn't calculated.", "The remaining notes are on the crystal's structure and ground state.", "The crystal lies 13 meV per atom above another structure of this formula, a measured one (COD 9005017) in space group P3_221."]}, "run_times": {"this_property": ["r²SCAN+SOC single point with band energies, 3 runs (12 atoms, 75 k-points): from 6 s (bands at 10 k-points) to 17 s (bands at 53 k-points) on 16 vCPUs (AMD EPYC), summing to 33 s.", "r²SCAN+SOC single point with band energies (12 atoms, 75 k-points, bands at 161 k-points): 3.9 min on 4 vCPUs (Intel Xeon).", "BoltzTraP2, band interpolation and Boltzmann transport, 3 runs (12 atoms, 16 bands): from 48 s (220 irreducible k-points) to 53 s (150 irreducible k-points) on 4 vCPUs (AMD EPYC), summing to 2.5 min.", "BoltzTraP2, band interpolation and search for valleys (12 atoms, 16 bands, 65 irreducible k-points): 2 s on 4 vCPUs (AMD EPYC).", "Together these used 35 vCPU-minutes."]}}